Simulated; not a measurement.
{"formula": "Zr2TiNbN", "space_group": "P4/mmm", "property": "relaxed structure and formation energy", "method": {"name": "r²SCAN", "program": "dft", "known_error": "On compounds other than oxides and halides in our tests, it missed measured formation enthalpies by 0.06 eV per atom and volumes by 1.6% on average. Its competing phases and elements may have used any of our builds. Put on one zero, their energies agreed within 0.13 meV per atom in nine of ten, but about one magnetic run in fifty ended in another state."}, "notes": ["A learned potential took the relaxation's first steps, and DFT finished it. No distortion of lower symmetry was looked for, except any that an order of spins or orbitals brings, so the crystal may be unstable against one.", "The hull is built from a list of measured and predicted phases of these elements, in the same method. Most of those were relaxed by a learned potential and then loosely by DFT, which in a few left the potential's cell as it was.", "In our tests the cohesive energies of 22 transition metals missed by 0.4 eV per atom on average, and a compound carries its elements' errors in proportion.", "The states at the Fermi level are averaged over about 0.1 eV.", "Our list of phases has no other structure of this formula, so none was compared."], "structure": {"cell": {"a": 4.58, "c": 4.029}, "sites": [["Zr", "2e", 0, 0.5, 0.5], ["Ti", "1a", 0, 0, 0], ["Nb", "1c", 0.5, 0.5, 0], ["N", "1b", 0, 0, 0.5]], "relaxed_in": "r²SCAN", "before_relaxation": {"source": "a calculated one from the Alexandria database", "space_group": "P4/mmm", "cell": {"a": 4.597, "c": 4.042}, "sites": [["Zr", "2e", 0, 0.5, 0.5], ["Ti", "1a", 0, 0, 0], ["Nb", "1c", 0.5, 0.5, 0], ["N", "1b", 0, 0, 0.5]]}}, "values": {"formation_energy_eV_per_atom": -0.781, "energy_above_hull_meV_per_atom": 77, "cohesive_energy_eV_per_atom": 6.24, "band_gap_eV": 0.0, "states_at_fermi_level_per_eV_per_atom": 0.61, "unenhanced_sommerfeld_coefficient_mJ_per_K2_per_mol_of_atoms": 1.43, "density_g_per_cm3": 6.63, "volume_Å3_per_atom": 16.9, "magnetic_order": "none", "dimensions_of_bonding": 3, "is_polar": false, "nearest_neighbours_Å": {"Ti–N": 2.01, "Zr–N": 2.29, "Zr–Nb": 3.05}, "neighbours": {"Zr": "2 N at 2.29 Å (180° apart), 4 Ti at 3.05 Å, 4 Nb at 3.05 Å and 4 Zr at 3.24 Å", "Ti": "2 N at 2.01 Å (180° apart), 8 Zr at 3.05 Å and 4 Nb at 3.24 Å", "Nb": "8 Zr at 3.05 Å and 4 Ti at 3.24 Å [cuboctahedron]", "N": "2 Ti at 2.01 Å (180° apart) and 4 Zr at 2.29 Å [NTi₂Zr₄ octahedron]"}, "lowest_mixture_of_other_formulas": [{"formula": "ZrTi2N", "space_group": "Cmmm", "share_of_atoms": 0.4, "formation_energy_eV_per_atom": -1.107, "structure_is_from": "Alexandria"}, {"formula": "Zr4N", "space_group": "Cmce", "share_of_atoms": 0.25, "formation_energy_eV_per_atom": -0.83, "structure_is_from": "Alexandria"}, {"formula": "Nb", "share_of_atoms": 0.2}, {"formula": "Zr2N", "space_group": "P4_2/mnm", "share_of_atoms": 0.15, "formation_energy_eV_per_atom": -1.38, "structure_is_from": "the Materials Project"}], "energy_above_that_mixture_meV_per_atom": 77}, "notes_on_the_results": {"notes": ["The formation energy is relative to ω-Zr (lower in r²SCAN than its usual form), ω-Ti (lower in r²SCAN than its usual form), bcc Nb and N₂ molecules.", "No lower state came from starting with parallel or opposed spins."]}, "run_times": {"relaxation_and_ground_state": ["The learned potential PET-MAD, first guess at the structure, which DFT may not use (5 atoms): 15 s on 4 vCPUs (AMD EPYC).", "r²SCAN single point, 12 runs: from 5 s (5 atoms, 360 k-points, light settings) to 21 s (10 atoms, 180 k-points, spin-polarised, light settings) on 4 vCPUs (AMD EPYC), summing to 2.1 min.", "r²SCAN relaxation (5 atoms, 432 k-points, 5 steps): 15 s on 4 vCPUs (AMD EPYC).", "r²SCAN single point with band energies (5 atoms, 500 k-points, bands at 249 k-points): 8 s on 4 vCPUs (AMD EPYC).", "Together these used 11 vCPU-minutes."]}}